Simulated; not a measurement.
{"formula": "YNiCu4", "space_group": "P-6m2", "property": "core-level shift in X-ray photoemission", "of": {"line": "Ni 2p", "reference": "NiAl, in space group 221"}, "method": {"name": "r²SCAN without spin–orbit coupling, with a core electron lifted to the Fermi level on one atom in a supercell of 36 atoms, and the valence electrons relaxed (ΔSCF). Our own script subtracts the reference crystal's result", "program": "VASP 6.6.1", "known_error": "In our tests on 43 lines of metals it missed the measured shifts by 0.3 eV on average, and Pd's and Pt's in intermetallics were about 0.6 too high."}, "notes": ["A positive shift is a higher binding energy than the reference's. The initial-state part is from the level's depth in the ground state, and the screening part is positive where the hole is screened less well than in the reference. Satellites, vibrations and surfaces are left out.", "The level's depth is from the crystal's own cell, and the screening part from two runs of the supercell with the same settings, with the hole and without. There the hole's atom is a species of its own, and the others may have softer PAW files.", "The reference was calculated at its measured structure."], "values": {"binding_energy_from_the_fermi_level_eV": 852.17, "binding_energy_shift_eV": -0.63, "initial_state_part_eV": -0.44, "screening_part_eV": -0.19, "counted_from": "the Fermi level", "reference_counted_from": "the Fermi level"}, "structure": {"cell": {"a": 4.948, "c": 4.016}, "sites": [["Y", "1a", 0, 0, 0], ["Ni", "1c", "1/3", "2/3", 0], ["Cu", "1e", "2/3", "1/3", 0], ["Cu", "3k", 0.4991, 0.5009, 0.5]], "relaxed_in": "r²SCAN", "starting_structure": "a guess, made by putting other elements into another crystal's structure, and relaxing or resizing it with learned potentials"}, "ground_state": {"method": "r²SCAN", "program": "our DFT code", "energy_above_hull_meV_per_atom": 0, "magnetic_order": "none"}, "run_times": {"this_property": ["VASP, r²SCAN ground state with its core levels, 2 runs: 33 s (2 atoms, 8,788 k-points) and 84 s (6 atoms, 1,200 k-points) on 16 vCPUs (Intel Xeon).", "VASP, r²SCAN ΔSCF core-level binding energy from a ground state and a core-hole run, 2 runs (4×4×4 k-mesh): 3.7 min (32 atoms) and 13 min (36 atoms) on 16 vCPUs.", "Together these used 5.0 vCPU-hours.", "Its runs, timed or not, include those on its reference."]}}